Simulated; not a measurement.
{"formula": "C4H6F4Li2N2O11S4", "space_group": "P-1", "property": "core-level shift in X-ray photoemission", "of": {"line": "N 1s", "reference": "TiN, in space group 225"}, "method": {"name": "r²SCAN without spin–orbit coupling, with a core electron taken out of one atom in a supercell of 132 atoms, and the valence electrons relaxed (ΔSCF). Our own script subtracts the reference crystal's result", "program": "VASP 6.6.1, with our DFT code and pydefect 0.10.1 for a charged supercell's images", "known_error": "In our tests on 16 lines of oxides with a gap, 11 shifts were 0.4 to 1.5 eV above the measured ones, by 1.1 on average, and the others, which were Ti's and those of the narrow-gap Bi₂O₂Se, were up to 0.8 below them."}, "notes": ["The hole leaves the supercell charged. The screening part includes a correction of +0.79 eV for its periodic images, with the electrons' permittivity of 2.1 to 2.4 that our DFT code gives in r²SCAN.", "Counted from the valence band's top, as the known error's measurements of such crystals are too, a shift tells as much of that top as of the atom's charge. Counted from the Fermi level, as most spectra are, the line would lie higher by up to that top's real distance from the conduction band. The top is r²SCAN's, whose error differs between kinds of state, so a small shift between two crystals with unlike tops may be the functional's.", "The sites of N are numbered as the structure lists them, and a value without a site is the mean over its atoms.", "A positive shift is a higher binding energy than the reference's. The initial-state part is from the level's depth in the ground state, and the screening part is positive where the hole is screened less well than in the reference. Satellites, vibrations and surfaces are left out.", "The level's depth is from the crystal's own cell, and the screening part from two runs of the supercell with the same settings, with the hole and without. There the hole's atom is a species of its own, and the others may have softer PAW files.", "The reference was calculated at its measured structure.", "The remaining notes are on the crystal's structure and ground state.", "The gap in r²SCAN+rVV10 is typically 20 to 30% too narrow, by our tests."], "caution": "The crystal's structure or ground state is in some doubt; see the notes after the results.", "structure": {"cell": {"a": 7.267, "b": 9.204, "c": 12.681, "alpha": 77.43, "beta": 77.21, "gamma": 73.43}, "sites": [["Li", "2i", 0.0227, 0.5022, 0.3267], ["Li", "2i", 0.3714, 0.4198, 0.8151], ["C", "2i", 0.0577, 0.8658, 0.6526], ["C", "2i", 0.1735, 0.7224, 0.7085], ["C", "2i", 0.3379, 0.729, 0.7642], ["C", "2i", 0.4852, 0.1226, 0.1934], ["N", "2i", 0.14, 0.7555, 0.0115], ["N", "2i", 0.5022, 0.3201, 0.484], ["H", "2i", 0.0175, 0.0599, 0.2865], ["H", "2i", 0.0461, 0.1583, 0.3868], ["H", "2i", 0.154, 0.9279, 0.5934], ["H", "2i", 0.3463, 0.1868, 0.2328], ["H", "2i", 0.488, 0.8284, 0.893], ["H", "2i", 0.4917, 0.0012, 0.2049], ["S", "2i", 0.0739, 0.2484, 0.9906], ["S", "2i", 0.2254, 0.7234, 0.1192], ["S", "2i", 0.291, 0.2979, 0.5021], ["S", "2i", 0.3822, 0.7103, 0.4184], ["O", "2i", 0.0964, 0.2311, 0.1016], ["O", "2i", 0.1641, 0.6092, 0.2051], ["O", "2i", 0.1505, 0.5943, 0.7162], ["O", "2i", 0.1637, 0.3404, 0.5997], ["O", "2i", 0.1457, 0.365, 0.911], ["O", "2i", 0.2076, 0.6607, 0.4588], ["O", "2i", 0.2213, 0.3484, 0.3999], ["O", "2i", 0.3608, 0.8679, 0.754], ["O", "2i", 0.4292, 0.7163, 0.0908], ["O", "2i", 0.4332, 0.6126, 0.8117], ["O", "2i", 0.5031, 0.3257, 0.6841], ["F", "2i", 0.1328, 0.8783, 0.1678], ["F", "2i", 0.201, 0.0932, 0.9505], ["F", "2i", 0.3251, 0.1175, 0.5207], ["F", "2i", 0.3135, 0.8926, 0.3957]], "relaxed_in": "r²SCAN+rVV10", "starting_structure": "a measured one from the Crystallography Open Database"}, "values": {"binding_energy_from_the_valence_band_top_eV": 397.11, "binding_energy_shift_eV": -0.06, "initial_state_part_eV": -2.81, "screening_part_eV": 2.75, "binding_energy_from_the_valence_band_top_by_site_eV": {"N1": 396.99, "N2": 397.24}, "binding_energy_shift_by_site_eV": {"N1": -0.18, "N2": 0.07}, "initial_state_part_by_site_eV": {"N1": -2.98, "N2": -2.64}, "screening_part_by_site_eV": {"N1": 2.8, "N2": 2.7}, "counted_from": "the valence band's top", "reference_counted_from": "the Fermi level"}, "ground_state": {"method": "r²SCAN+rVV10", "program": "our DFT code", "energy_above_hull_meV_per_atom": 274, "magnetic_order": "none"}, "notes_on_the_results": {"notes": ["The remaining notes are on the crystal's structure and ground state.", "The crystal's relaxation moved far from the starting structure.", "Its volume ends 7% smaller than in the measured structure from which it began. The calculation leaves out thermal and zero-point expansion."]}, "run_times": {"this_property": ["Our DFT code, r²SCAN DFPT permittivity and Born charges with their ground state (66 atoms, 18 k-points, further k-points of its own for the field's response): 1.7 min on 16 vCPUs (Intel Xeon).", "pydefect, image-charge correction: 1 s on 4 vCPUs (AMD EPYC).", "Its runs, timed or not, include those on its reference."]}}